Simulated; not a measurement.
{"formula": "AgSnTeSe", "space_group": "R-3m", "property": "orbital make-up of the electronic states", "method": {"name": "r²SCAN+rVV10, with Löwdin's projections of the states", "program": "our DFT code", "known_error": "In our tests on 61 crystals, our DFT code and VASP agreed within 0.05 eV on a centre and 1 point on a share nine times in ten, but another choice of orbitals often changes a share by 10 to 60% of itself, and typically moves a centre by 0.1 eV, or by 0.3 for an early metal's d and 0.7 for a metal's p."}, "notes": ["Our DFT code projects the states on free atoms' orbitals, made orthogonal by Löwdin's method, and our own script averages over energy, so counts and shares are approximate.", "A shell's centre is the mean energy of the middle 80% of its filled states, over all its element's atoms, and its marks are the means around their 10% and 90% points. Its count includes its share of the bonds, so a formally empty shell has one too.", "Energies are from the Fermi level, and states are counted down to −12 eV, or −17 for Sn 5s, Sn 5p, Te 5s, Te 5p and Se 4p. A shell may have gaps between its marks, so its centre is a mean and needn't be a level. Weight in a distant band can pull a mark far out, and the centre too.", "Densities of states are of both spins, and are converged to about 5%, except beside narrow peaks and in dips. Those at the Fermi level are averaged over about 0.1 eV, so beside a steep edge they take in its tail.", "The rest of the states lies in shells that aren't named, such as most elements' outer s, or in no orbital, as between the atoms. Most metals' empty p shells aren't projected on, so their neighbours' counts and shares take in part of that weight.", "These states are calculated without spin–orbit coupling, which would split Se 4p, Sn 5p and Te 5p."], "values": {"filled_shells": {"Ag 4d": {"electrons_per_atom": 9.8, "centre_eV": -4.31, "lower_mark_eV": -5.4, "upper_mark_eV": -2.7}, "Sn 5s": {"electrons_per_atom": 1.7, "centre_eV": -6.53, "lower_mark_eV": -10.3, "upper_mark_eV": -1.0}, "Sn 5p": {"electrons_per_atom": 2.0, "centre_eV": null, "lower_mark_eV": null, "upper_mark_eV": -1.5}, "Te 5s": {"electrons_per_atom": 1.8, "centre_eV": -11.06, "lower_mark_eV": -12.1, "upper_mark_eV": -6.5}, "Te 5p": {"electrons_per_atom": 4.2, "centre_eV": -2.52, "lower_mark_eV": -5.8, "upper_mark_eV": -0.9}, "Se 4p": {"electrons_per_atom": 4.7, "centre_eV": -3.31, "lower_mark_eV": -6.1, "upper_mark_eV": -0.9}}, "states_at_the_fermi_level_per_eV_per_atom": 0.29, "mean_states_per_eV_per_atom_in_ranges_from_the_fermi_level": {"−1.5 to 0 eV": 0.48, "−0.3 to 0 eV": 0.29, "0 to 0.3 eV": 0.33, "0 to 1.5 eV": 0.17}, "shares_at_the_fermi_level_percent": {"Te 5p": 31, "Se 4p": 26, "Sn 5s": 22, "Sn 5p": 8, "Ag 4d": 5, "the rest": 8}, "states_at_the_fermi_level_per_eV_per_atom_of_its_element": {"Ag 4d": 0.057, "Sn 5s": 0.25, "Sn 5p": 0.087, "Te 5s": 0.005, "Te 5p": 0.36, "Se 4p": 0.3}}, "structure": {"cell": {"a": 4.184, "c": 42.382}, "sites": [["Ag", "6c", 0, 0, 0.1846], ["Sn", "6c", 0, 0, 0.4093], ["Te", "6c", 0, 0, 0.2964], ["Se", "6c", 0, 0, 0.1195]], "relaxed_in": "r²SCAN+rVV10", "starting_structure": "a calculated one from the Alexandria database"}, "ground_state": {"method": "r²SCAN+rVV10", "program": "our DFT code", "energy_above_hull_meV_per_atom": 72, "magnetic_order": "none"}, "notes_on_the_results": {"notes": ["Part of Sn 5p lies far down, among the s bands, which pull its lower mark down to −12.0 eV, and can pull its centre too, which comes out at −4.27 eV, so neither is given as a value.", "Within 1.5 eV of the Fermi level the density of states, per eV and atom and averaged over about 0.1 eV, is highest (0.82) at the lower end of that range. Unaveraged, it is under 0.002, as in a gap or a very light band, from about +0.92 to +1.32 eV."]}, "run_times": {"this_property": ["Our DFT code, r²SCAN+rVV10 single point with density of states (8 atoms, 10×10×10 k-mesh, 18×18×18 k-mesh for the density of states): 92 s on 16 vCPUs (Intel Xeon)."]}}